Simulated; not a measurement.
{"formula": "KMgP3O9", "space_group": "R3", "property": "relaxed structure and formation energy", "method": {"name": "r²SCAN", "program": "dft", "known_error": "On oxides and halides in our tests, it missed measured formation enthalpies by 0.07 eV per atom and volumes by 1% on average. Its competing phases and elements may have used any of our builds. Put on one zero, their energies agreed within 0.13 meV per atom in nine of ten, but about one magnetic run in fifty ended in another state."}, "notes": ["A learned potential took the relaxation's first steps, and DFT finished it. No distortion of lower symmetry was looked for, except any that an order of spins or orbitals brings, so the crystal may be unstable against one.", "The hull is built from a list of measured and predicted phases of these elements, in the same method. Most of those were relaxed by a learned potential and then loosely by DFT, which in a few left the potential's cell as it was.", "A label such as O1 counts that element's sites, in the structure's order.", "The formation energy is relative to bcc K, hcp Mg, black P (measured enthalpies usually start from red P or else from white P, which lies higher) and O₂ molecules.", "The gap in r²SCAN is typically 20 to 30% too narrow, by our tests."], "structure": {"cell": {"a": 10.184, "c": 7.005}, "sites": [["K", "3a", 0, 0, 0], ["Mg", "3a", 0, 0, 0.4917], ["P", "9b", 0.1031, 0.7595, 0.3594], ["O", "9b", 0.0526, 0.6979, 0.5728], ["O", "9b", 0.0769, 0.888, 0.3204], ["O", "9b", 0.188, 0.0779, 0.6656]], "relaxed_in": "r²SCAN", "before_relaxation": {"source": "a calculated one from the Open Quantum Materials Database", "space_group": "R3", "cell": {"a": 9.979, "c": 6.867}, "sites": [["K", "3a", 0, 0, 0], ["Mg", "3a", 0, 0, 0.4908], ["P", "9b", 0.1084, 0.7634, 0.3644], ["O", "9b", 0.0599, 0.7076, 0.5856], ["O", "9b", 0.0774, 0.8906, 0.3131], ["O", "9b", 0.1863, 0.0662, 0.671]]}}, "values": {"formation_energy_eV_per_atom": -2.559, "energy_above_hull_meV_per_atom": 0, "cohesive_energy_eV_per_atom": 5.29, "band_gap_eV": 6.4, "gap_is_direct": false, "least_direct_gap_eV": 6.43, "density_g_per_cm3": 2.38, "volume_Å3_per_atom": 14.98, "magnetic_order": "none", "dimensions_of_bonding": 3, "is_polar": true, "nearest_neighbours_Å": {"P–O": 1.48, "Mg–O": 2.06, "K–O": 2.8}, "neighbours": {"K": "9 O (3 at 2.80, 3 at 2.87 and 3 at 3.10 Å)", "Mg": "6 O at 2.06 Å [MgO₆ octahedron]", "P": "4 O at 1.48 to 1.62 Å", "O1": "2 P at 1.60 and 1.62 Å (129° apart) and 1 K at 3.10 Å", "O2": "1 P at 1.49 Å, 1 Mg at 2.06 Å and 1 K at 2.80 Å", "O3": "1 P at 1.48 Å, 1 Mg at 2.06 Å and 1 K at 2.87 Å"}, "shortest_distances_of_other_pairs_Å": {"K–Mg": 3.44}, "lowest_mixture_of_other_formulas": [{"formula": "MgP2O6", "space_group": "C2/c", "share_of_atoms": 0.643, "formation_energy_eV_per_atom": -2.595}, {"formula": "KPO3", "space_group": "P2_1/c", "share_of_atoms": 0.357, "formation_energy_eV_per_atom": -2.45, "structure_is_from": "the Materials Project"}], "energy_above_that_mixture_meV_per_atom": -16}, "measured": ["Measured on KMgP3O9 (P-6c2): volume 13.19 Å³/atom (diffraction)."], "notes_on_the_results": {"notes": ["Through its 6 O, Mg shares corners with 6 P. Through its 4 O, P shares corners with 2 Mg and 2 P (P–O–P 129°). That count leaves out K.", "Another structure of this formula, a measured one (COD 1007257) in space group P-6c2, lies 6 meV per atom above the crystal.", "The relaxed crystal is itself among the listed phases, one from our own calculations.", "No moments survive from a start with parallel spins.", "The band gap is indirect, from a point near k = (0.5, −0.33, 0.19) to Γ. The least direct gap lies at Γ. Here k is in the reciprocal axes of the conventional cell."]}, "run_times": {"relaxation_and_ground_state": ["The learned potential PET-MAD, first guess at the structure, which DFT may not use (14 atoms): 10 s on 4 vCPUs (AMD EPYC).", "r²SCAN single point, 2 runs (14 atoms): 22 s (54 k-points, spin-polarised) and 26 s (6×6×6 k-mesh) on 4 vCPUs (Intel Xeon).", "r²SCAN relaxation (14 atoms, 54 k-points, 6 steps): 24 s on 4 vCPUs (Intel Xeon).", "r²SCAN single point with band energies, 2 runs (14 atoms, 54 k-points): 17 s (bands at 18 k-points) and 24 s (bands at 45 k-points) on 4 vCPUs (Intel Xeon).", "Together these used 8.2 vCPU-minutes."]}}